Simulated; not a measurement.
{"formula": "MgMnB4", "space_group": "Cmmm", "property": "magnetic moments under pressure", "method": {"name": "r²SCAN, from cells of slightly less and more volume with the shape and atoms relaxed, at 0 K", "program": "dft", "known_error": "In our tests of r²SCAN on three strongly magnetic metals, the net moment's fall with pressure was within 12% of the measured one in two of them, but three times too small in YFe₂, and in 29 crystals whose d ln m/d ln V was 1 or more, another meta-GGA found no magnetic order in half, and typically differed by a factor of two in the rest."}, "notes": ["The remaining notes are on the crystal's structure and ground state.", "r²SCAN can give a metal moments that are too large, or that the real one lacks, and can choose the wrong order."], "caution": "The crystal's structure or ground state is in some doubt; see the notes after the results.", "values": {"log_moment_slope_with_log_volume": 1.82, "hydrostatic_bulk_modulus_GPa": 190}, "structure": {"cell": {"a": 7.128, "b": 9.15, "c": 3.201}, "sites": [["Mg", "4i", 0, 0.1962, 0], ["Mn", "4g", 0.3265, 0, 0], ["B", "4h", 0.1234, 0, 0.5], ["B", "4j", 0, 0.406, 0.5], ["B", "8q", 0.2245, 0.3412, 0.5]], "relaxed_in": "r²SCAN", "starting_structure": "a calculated one, made by putting other elements into a structure from the Materials Project or the Crystallography Open Database and relaxing it with the learned potential PET-OMat"}, "ground_state": {"method": "r²SCAN", "program": "dft", "energy_above_hull_meV_per_atom": 7, "magnetic_order": "antiferromagnetic"}, "notes_on_the_results": {"notes": ["With 2% less and more volume (steps of 0.02 in ln V), and the shape and atoms relaxed, in the same magnetic order, the pressure changes by +3.97 and −3.64 GPa, which is a bulk modulus of 190 GPa. Each 1% of volume changes a by 0.29%, b by 0.28% and c by 0.43%.", "The integral of the spin density's size, which is 0.36 μB per atom, changes by −3.49% when squeezed and by +3.77% when stretched, so d ln m/d ln V is 1.82.", "The remaining notes are on the crystal's structure and ground state.", "The crystal lies 7 meV per atom above another structure of this formula, one from OQMD in space group Pbam."]}, "run_times": {"this_property": ["r²SCAN relaxation in a fixed cell, 6 runs (12 atoms, 882 k-points, spin-polarised): from 25 s to 32 s (both of those: 3 steps) on 16 vCPUs (AMD EPYC), summing to 2.9 min."]}}